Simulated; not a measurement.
{"formula": "ZnV2O4", "space_group": "P1", "property": "band gap and magnetic moments under pressure", "method": {"name": "r²SCAN+U (U = 1 eV on V), from cells of slightly less and more volume with the shape and atoms relaxed, at 0 K", "program": "dft", "known_error": "In our tests of r²SCAN on nine mostly stiff crystals without moments, the gap's dE/d ln V was on average 1.0 eV from the measured one and its dE/dP 7 meV per GPa, though a soft crystal's error per GPa can be many times that, and those tests say nothing of a magnet's slopes."}, "notes": ["The remaining notes are on the crystal's structure and ground state.", "In our tests on oxides, the gap in r²SCAN with a U missed measured ones by 0.5 eV on average, and was about as often too wide as too narrow.", "r²SCAN+U can choose the wrong magnetic order, or give one to a crystal that really has none.", "With a U, an order of the d orbitals can distort a crystal far more than it really does."], "caution": "The crystal's structure or ground state is in some doubt; see the notes after the results.", "values": {"gap_slope_with_pressure_meV_per_GPa": -10.7, "gap_slope_with_log_volume_eV": 2.02, "least_direct_gap_slope_with_log_volume_eV": 1.62, "log_moment_slope_with_log_volume": 0.24, "hydrostatic_bulk_modulus_GPa": 190}, "structure": {"cell": {"a": 5.942, "b": 5.944, "c": 14.647, "alpha": 89.84, "beta": 89.7, "gamma": 60.16}, "sites": [["Zn", "1a", 0, 0, 0], ["Zn", "1a", 0.0006, 0.0002, 0.2462], ["Zn", "1a", 0.0125, 0.9934, 0.6232], ["Zn", "1a", 0.3433, 0.3286, 0.5808], ["Zn", "1a", 0.6695, 0.6646, 0.2886], ["Zn", "1a", 0.6709, 0.6652, 0.9171], ["V", "1a", 0.175, 0.6614, 0.7917], ["V", "1a", 0.1756, 0.1628, 0.7919], ["V", "1a", 0.3334, 0.3351, 0.9581], ["V", "1a", 0.338, 0.8296, 0.458], ["V", "1a", 0.3387, 0.3289, 0.3338], ["V", "1a", 0.4988, 0.5001, 0.1235], ["V", "1a", 0.4996, 0.9963, 0.1242], ["V", "1a", 0.6715, 0.1642, 0.7918], ["V", "1a", 0.6764, 0.6598, 0.6666], ["V", "1a", 0.8428, 0.3243, 0.4576], ["V", "1a", 0.8432, 0.8306, 0.4572], ["V", "1a", 0.9964, 0.4994, 0.1247], ["O", "1a", 0.0018, 0.0053, 0.8641], ["O", "1a", 0.0041, 0.9918, 0.3815], ["O", "1a", 0.0318, 0.4917, 0.8716], ["O", "1a", 0.166, 0.153, 0.5314], ["O", "1a", 0.1704, 0.6835, 0.5354], ["O", "1a", 0.1722, 0.6378, 0.0416], ["O", "1a", 0.1784, 0.179, 0.0465], ["O", "1a", 0.331, 0.828, 0.7133], ["O", "1a", 0.3364, 0.3365, 0.2029], ["O", "1a", 0.3446, 0.3207, 0.7171], ["O", "1a", 0.3572, 0.819, 0.199], ["O", "1a", 0.4836, 0.0272, 0.873], ["O", "1a", 0.4964, 0.4827, 0.8676], ["O", "1a", 0.5101, 0.979, 0.378], ["O", "1a", 0.5152, 0.5004, 0.3818], ["O", "1a", 0.6351, 0.1802, 0.0434], ["O", "1a", 0.6611, 0.6602, 0.049], ["O", "1a", 0.6791, 0.6636, 0.5356], ["O", "1a", 0.7002, 0.1473, 0.5336], ["O", "1a", 0.8234, 0.8252, 0.1967], ["O", "1a", 0.8264, 0.3548, 0.2012], ["O", "1a", 0.8474, 0.8354, 0.7157], ["O", "1a", 0.8572, 0.3102, 0.7119], ["O", "1a", 0.9891, 0.5059, 0.3805]], "relaxed_in": "r²SCAN+U (U = 1 eV on V)", "starting_structure": "a calculated one from the Materials Project"}, "ground_state": {"method": "r²SCAN+U", "program": "dft", "energy_above_hull_meV_per_atom": 49, "band_gap_eV": 1.01, "magnetic_order": "ferrimagnetic", "kind_of_order_is_decided_in_this_method": false}, "notes_on_the_results": {"notes": ["With 2% less and more volume (steps of 0.02 in ln V), and the shape and atoms relaxed, in the same magnetic order, the pressure changes by +3.96 and −3.63 GPa, which is a bulk modulus of 190 GPa. Each 1% of volume changes a by 0.36%, b by 0.34% and c by 0.30%, and the angles too.", "The r²SCAN+U gap changes by −40 meV when squeezed and by +41 meV when stretched, so dE/d ln V is 2.02 eV and dE/dP is −10.7 meV per GPa.", "The least direct gap changes by −32 meV when squeezed and by +33 meV when stretched, so its dE/d ln V is 1.62 eV and its dE/dP is −8.6 meV per GPa.", "The integral of the spin density's size, which is 0.57 μB per atom, changes by −0.48% when squeezed and by +0.47% when stretched, so d ln m/d ln V is 0.24. The net moment doesn't change.", "The remaining notes are on the crystal's structure and ground state.", "The crystal's relaxation began in space group P3m1 with 42 atoms in the primitive cell, and didn't keep that symmetry.", "The crystal lies 49 meV per atom above another structure of this formula, one from the Materials Project in space group I4_1/a.", "The magnetic order is undecided, since the lowest states are too close to rank with confidence."]}, "run_times": {"this_property": ["r²SCAN+U relaxation in a fixed cell, 9 runs (42 atoms, 112 k-points, spin-polarised): from 7.5 min (2 steps) to 20 min (3 steps) on 16 vCPUs, summing to 1.9 h.", "r²SCAN+U single point with band energies, 3 runs (42 atoms, 112 k-points, spin-polarised): from 3.8 min (bands at 57 k-points) to 5.4 min (bands at 53 k-points) on 16 vCPUs (Intel Xeon), summing to 14 min.", "Together these used 33 vCPU-hours."]}}